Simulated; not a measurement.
{"formula": "CsNa2BO3", "space_group": "Pmmn", "property": "orbital make-up of the electronic states", "method": {"name": "r²SCAN, with Löwdin's projections of the states", "program": "our DFT code", "known_error": "In our tests on 61 crystals, our DFT code and VASP agreed within 0.05 eV on a centre and 1 point on a share nine times in ten, but another choice of orbitals often changes a share by 10 to 60% of itself, and typically moves a centre by 0.1 eV, or by 0.3 for an early metal's d and 0.7 for a metal's p."}, "notes": ["Our DFT code projects the states on free atoms' orbitals, made orthogonal by Löwdin's method, and our own script averages over energy, so counts and shares are approximate.", "A shell's centre is the mean energy of the middle 80% of its filled states, over all its element's atoms, and its marks are the means around their 10% and 90% points. Its count includes its share of the bonds, so a formally empty shell has one too.", "What a shell has below the lowest energy that is counted, as in the 2s bands of N, O and F, is left out, so its count can be short.", "Energies are from the valence-band top, and states are counted down to −12 eV, or −17 for Cs 5p. A shell may have gaps between its marks, so its centre is a mean and needn't be a level. Weight in a distant band can pull a mark far out, and the centre too.", "The shares of the highest filled and the lowest empty state are means over any states that are degenerate with them. Those within 0.3 eV can differ, since a flatter band nearby can outweigh that state.", "The empty d shell of Cs isn't projected on, so the other atoms' shares take in part of that weight.", "These states are calculated without spin–orbit coupling, which would split Cs 5p.", "The remaining notes are on the crystal's structure and ground state.", "The gap in r²SCAN is typically 20 to 30% too narrow, by our tests."], "caution": "Some of these results are doubtful; see the notes after them.", "values": {"filled_shells": {"Cs 5p": {"electrons_per_atom": 5.9, "centre_eV": -7.82, "lower_mark_eV": -8.1, "upper_mark_eV": -6.6}, "B 2p": {"electrons_per_atom": 1.1, "centre_eV": -3.93, "lower_mark_eV": -6.1, "upper_mark_eV": -3.4}, "O 2p": {"electrons_per_atom": 5.2, "centre_eV": -2.32, "lower_mark_eV": -4.9, "upper_mark_eV": -0.5}}, "shares_within_0.3_eV_of_the_valence_band_top_percent": {"O 2p": 97, "the rest": 3}, "shares_within_0.3_eV_of_the_conduction_band_bottom_percent": {"O 2p": 2, "the rest": 98}, "shares_of_the_highest_filled_state_percent": {"O 2p": 98, "the rest": 2}, "shares_of_the_lowest_empty_state_percent": {"the rest": 100}}, "structure": {"origin_choice": 2, "cell": {"a": 5.791, "b": 6.227, "c": 5.576}, "sites": [["Cs", "2a", 0.25, 0.25, 0.13], ["Na", "4e", 0.25, 0.5184, 0.6398], ["B", "2b", 0.25, 0.75, 0.2194], ["O", "2b", 0.25, 0.75, 0.9719], ["O", "4f", 0.544, 0.25, 0.6497]], "relaxed_in": "r²SCAN", "starting_structure": "a measured one from the Crystallography Open Database"}, "ground_state": {"method": "r²SCAN", "program": "our DFT code", "energy_above_hull_meV_per_atom": 0, "magnetic_order": "none"}, "notes_on_the_results": {"notes": ["The highest energy at which Cs 5p holds most of the states is −7.45 eV, and the next band begins 1.70 eV above that.", "The rest of the states lies in shells that aren't named, such as most elements' outer s, or in no orbital, as between the atoms. At the conduction-band bottom it is so large that the named shells are a poor description. Most metals' empty p shells aren't projected on, so their neighbours' counts and shares take in part of that weight."]}, "run_times": {"this_property": ["Our DFT code, r²SCAN single point with density of states (14 atoms, 100 k-points, 900-point k-mesh for the density of states): 16 s on 16 vCPUs (AMD EPYC)."]}}